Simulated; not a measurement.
{"formula": "CaAl2Si2O7(OH)2·H2O", "space_group": "Cmcm", "property": "relaxed structure and ground state", "method": {"name": "SCAN", "program": "VASP 6.6.1", "in_general": "The crystal is relaxed with density functional theory in VASP, a plane-wave PAW code, using SCAN, a meta-GGA functional, with spin. DFT starts from a learned potential's guess (PET-MAD or PET-OMat) where that lies near the starting structure, and from the starting structure too where the guess goes far. A few collinear magnetic orders are tried wherever a moment survives, and the relaxation keeps the starting symmetry unless such an order lowers it. All this is at 0 K, for perfectly ordered crystals, without zero-point energy, spin–orbit coupling, a Hubbard U or long-range dispersion forces. VASP gives the energies, forces and stresses, and our own optimiser moves the atoms and the cell, with the stress corrected for the finite cutoff."}, "values": {"volume_Å3_per_atom": 8.81, "density_g_per_cm3": 3.12, "formation_energy_eV_per_atom": -2.596, "band_gap_eV": 6.07, "least_direct_gap_eV": 6.07, "magnetic_order": "none"}, "structure": {"cell": {"a": 5.805, "b": 8.803, "c": 13.102}, "sites": [["Ca", "4c", 0, 0.1657, 0.25], ["Al", "8d", 0.25, 0.25, 0], ["H", "8f", 0, 0.0346, 0.5647], ["H", "8f", 0, 0.164, 0.6879], ["Si", "8f", 0, 0.4826, 0.6326], ["O", "4c", 0, 0.4503, 0.25], ["O", "4c", 0, 0.8966, 0.25], ["O", "8f", 0, 0.1427, 0.5523], ["O", "8f", 0, 0.3601, 0.0651], ["O", "16h", 0.2298, 0.382, 0.6152]], "relaxed_in": "SCAN", "starting_structure": "a measured one from the Crystallography Open Database", "before_relaxation": {"space_group": "Cmcm", "cell": {"a": 5.85, "b": 8.79, "c": 13.122}, "sites": [["Ca", "4c", 0, 0.1667, 0.25], ["Al", "8d", 0.25, 0.25, 0], ["H", "8f", 0, 0.0383, 0.561], ["H", "8f", 0, 0.1623, 0.6886], ["Si", "8f", 0, 0.4807, 0.6328], ["O", "4c", 0, 0.4504, 0.25], ["O", "4c", 0, 0.8899, 0.25], ["O", "8f", 0, 0.1382, 0.5477], ["O", "8f", 0, 0.3629, 0.0648], ["O", "16h", 0.2273, 0.3785, 0.617]]}}, "measured": ["Measured at 295 K: a = 5.850 Å, b = 8.790 Å and c = 13.122 Å (Kolesov et al., European Journal of Mineralogy, 2007; COD 9010839). The relaxed volume is 0.8% smaller. In the measured cell, the relaxed fractional coordinates put every atom within 0.08 Å of its measured place."], "notes_on_the_results": {"notes": ["Relaxed CaAl₂Si₂O₇(OH)₂·H₂O: space group Cmcm, 38 atoms in the primitive cell, 8.81 Å³ per atom, 3.12 g/cm³", "Neighbours: Ca has 8 O (6 at 2.37 to 2.50 and 2 at 2.97 Å) [4 more O at 3.47 to 3.54 Å]. Al has 6 O (2 at 1.86, 2 at 1.91 and 2 at 1.94 Å) [AlO₆ octahedron, angles 80 to 100°]. H1 has 1 O at 0.97 Å, and faces 2 O at 2.17 Å (O–H···O 131°). H2 has 1 O at 0.97 Å, and faces 1 O at 1.79 Å (O–H···O 141°). Si has 4 O (2 at 1.62, 1 at 1.64 and 1 at 1.65 Å) [SiO₄ tetrahedron, angles 102 to 113°]. O1 has 2 Si at 1.65 Å (138° apart) and 1 Ca at 2.50 Å. O2 has 2 H at 0.97 Å (113° apart) and 1 Ca at 2.37 Å. O3 has 1 H at 0.97 Å and 2 Al at 1.86 Å (Al–O–Al 102°). O4 has 1 Si at 1.64 Å, 2 Al at 1.94 Å and 1 Ca at 2.97 Å. O5 has 1 Si at 1.62 Å, 1 Al at 1.91 Å (Si–O–Al 120°) and 1 Ca at 2.40 Å. The shortest Al–Al distance is 2.90 Å, Al–Si 3.05 Å, Si–Si 3.08 Å, Ca–Si 3.46 Å and Ca–Al 3.66 Å.", "Formation energy: −2.596 eV per atom, from fcc Ca (space group Fm-3m), fcc Al (space group Fm-3m), H₂ molecules, Si (space group Fd-3m) and O₂ molecules.", "Magnetism: no moments survive from a start with parallel spins.", "Band gap (SCAN): 6.07 eV, direct, at Γ."]}, "run_times": {"this_calculation": ["The learned potential PET-MAD, first guess at the structure, which DFT may not use (38 atoms): 12 s on 4 vCPUs (Intel Xeon).", "VASP, SCAN single point (38 atoms, 16 k-points, spin-polarised, light settings): 21 min on 4 vCPUs (AMD EPYC).", "VASP, SCAN single point (38 atoms, 64 k-points): 6.0 min on 16 vCPUs (AMD EPYC).", "The learned potential PET-OMat, finite-difference Hessian to precondition DFT's relaxation (38 atoms): 11 s on 4 vCPUs (Intel Xeon).", "VASP, SCAN relaxation (38 atoms, 16 k-points, 4 steps): 6.5 min on 16 vCPUs (Intel Xeon).", "VASP, SCAN single point with band energies (38 atoms, 30 k-points, bands at 62 k-points): 18 min on 16 vCPUs (AMD EPYC).", "Together these used 9.5 vCPU-hours."]}}